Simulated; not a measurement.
{"formula": "Ti6Mn5Fe", "space_group": "Immm", "property": "magnetocrystalline anisotropy and orbital moments", "method": {"name": "r²SCAN with spin–orbit coupling, in the projected form, by second variation, summed by tetrahedra, without the spins' canting", "program": "dft", "known_error": "On 20 ferromagnetic metals in our tests, given their measured structures and orders, it had the measured easy direction for 16 and the anisotropy constant within a factor of two for 10, but another order can reverse its sign. r²SCAN has no unique form for spins that can tilt. On 60 random magnets with small cells, in the DFT code but with smearing, older PAW data and coarser k-meshes, the spin–orbit part in its multicollinear form, which we trust less, differed from the projected form's by a median of 21%, and had the other sign for 6."}, "notes": ["The anisotropy field is 2K/M, the magnetic hardness is √(K/μ₀M²), and the bound on the energy product is for a coercivity as large as that field.", "The anisotropy is for 0 K, and includes the dipolar energy. We haven't tested the orbital moments against measurements.", "An element's sites are numbered as they come in the structure.", "The remaining notes are on the crystal's structure and ground state.", "r²SCAN puts the magnetic metals Cr, Fe and Co too low in energy beside many of their compounds, so one that has been made can seem unstable, most of all where that element is among its competing phases.", "r²SCAN can give a metal moments that are too large, or that the real one lacks, and can choose the wrong order."], "values": {"anisotropy_constant_MJ_per_m3": 0.029, "anisotropy_energy_meV_per_magnetic_atom": 0.0051, "easy_axis": "b", "hard_axis": "a", "direction_is_clear_of_the_k_point_error": true, "anisotropy_field_T": 0.22, "magnetic_hardness_parameter": 0.56, "bound_on_the_energy_product_kJ_per_m3": 23, "spin_magnetisation_T": 0.34, "orbital_moments_μB": {"spins along b": {"Ti1": -0.012, "Ti2": -0.011, "Mn1": 0.009, "Mn2": 0.01, "Mn3": 0.012, "Fe": 0.031}, "spins along c": {"Ti1": -0.013, "Ti2": -0.01, "Mn1": 0.012, "Mn2": 0.01, "Mn3": 0.011, "Fe": 0.033}}}, "structure": {"cell": {"a": 4.254, "b": 6.063, "c": 12.798}, "sites": [["Ti", "4g", 0, 0.257, 0], ["Ti", "8l", 0, 0.2465, 0.3338], ["Mn", "2b", 0, 0.5, 0.5], ["Mn", "4i", 0, 0, 0.1644], ["Mn", "4j", 0.5, 0, 0.3305], ["Fe", "2c", 0.5, 0.5, 0]], "relaxed_in": "r²SCAN", "starting_structure": "a calculated one from the Alexandria database"}, "ground_state": {"method": "r²SCAN", "program": "dft", "energy_above_hull_meV_per_atom": 6, "magnetic_order": "ferrimagnetic"}, "notes_on_the_results": {"notes": ["Spin–orbit coupling is added to the collinear state by second variation. In r²SCAN the spin moments within atomic spheres are Ti1 −0.84, Ti2 −0.83, Mn1 2.43, Mn2 2.16, Mn3 1.85, Fe 1.62 μB. The magnetic atoms are taken to be those of Mn1, Mn2, Mn3 and Fe.", "The easiest direction is b. Spins along c cost 0.0051 meV per magnetic atom more, and along a, the hardest, 0.0070. The barrier between the first two is K = 0.0295 MJ/m³, to within about 0.0062 from the k-points and how they are summed.", "In meV per magnetic atom, the energy along c less that along b is made of +0.0071 from spin–orbit coupling in second variation with smearing, +0.0004 from removing the smearing and −0.0024 from the dipolar fields between the atoms (without a sample's shape). Half the change in each element's spin–orbit energy is Ti +0.0017, Mn −0.0008, Fe +0.0062. That splits what two elements cause together equally between them, and would add up to the first part if second order were exact.", "Orbital moments are means over a site's atoms, projected on orthogonalised (Löwdin) atomic orbitals, in second variation, and positive where parallel to the atom's spin.", "The dipolar part is summed over the spin density of the run without spin–orbit coupling. It leaves out each atom's field on itself, taking an atom to be all the points that lie nearest to it. With touching spheres as the atoms, it would be −0.0026 meV per magnetic atom, in place of −0.0024.", "In its projected form, r²SCAN sees the spin density only along the direction that is being tested, so a tilt of the spins away from that direction has no exchange field. Symmetry lets the spins cant when they lie along some of these directions. The projected form leaves out the energy of that canting, which can exceed the whole anisotropy, and reverse its sign.", "The finest k-mesh has 1,944 points. The directions' energies are summed on it by tetrahedra, which have no smearing but converge more slowly with the k-mesh. The density, the spin and orbital moments and the elements' shares have a Gaussian smearing of 0.1 eV. The PAW data and the cutoff, of 561 eV, are the defaults of the DFT code."]}, "run_times": {"this_property": ["r²SCAN single point (12 atoms, 243 k-points, spin-polarised): 98 s on 4 vCPUs (Intel Xeon).", "NumPy and SciPy, dipolar sum over the spin density: 14 s on 4 vCPUs (Intel Xeon).", "r²SCAN single point with force-theorem magnetic anisotropy, continued from the converged state (12 atoms, 243 k-points, 1,944-point k-mesh for the non-self-consistent bands, spin-polarised): 14 min on 4 vCPUs (Intel Xeon).", "Together these used 63 vCPU-minutes."]}}